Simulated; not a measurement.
{"formula": "Ba4Ag4Si2Te9", "space_group": "Pbam", "property": "band gap", "method": {"name": "HSE06, without phonons or spin–orbit coupling, but for the values that name the coupling", "program": "dft", "known_error": "In our tests on 80 compounds of Cu or Ag, HSE06 missed the measured gap by 0.35 eV on average, and was usually too narrow."}, "notes": ["HSE06's band edges were sought on its k-mesh, at points where the ground state's bands lie at or near their edges, and where its own levels pointed to a narrower gap. So a place that symmetry doesn't fix is usually taken from those bands, and is only rough.", "The change that spin–orbit coupling makes to the gap is from HSE06 made self-consistent with it.", "Coordinates of k are in the reciprocal axes of the conventional cell."], "values": {"band_gap_eV": 0.97, "gap_type": "indirect", "valence_top_at": "zone-boundary point k = (0, 0, 0.5)", "conduction_bottom_at": "near k = (0.25, 0, 0)", "least_direct_gap_eV": 1.39, "least_direct_gap_at": "Γ", "band_gap_with_spin_orbit_eV": 0.95, "least_direct_gap_with_spin_orbit_eV": 1.29}, "structure": {"cell": {"a": 8.658, "b": 13.598, "c": 10.249}, "sites": [["Ag", "4e", 0, 0, 0.1386], ["Ag", "4g", 0.2333, 0.1212, 0], ["Ba", "8i", 0.1186, 0.3246, 0.2407], ["Si", "4h", 0.078, 0.07, 0.5], ["Te", "2c", 0, 0.5, 0], ["Te", "4g", 0.0835, 0.8129, 0], ["Te", "4h", 0.0979, 0.785, 0.5], ["Te", "8i", 0.2448, 0.0632, 0.298]], "relaxed_in": "r²SCAN+rVV10", "starting_structure": "a calculated one from the Open Quantum Materials Database"}, "ground_state": {"method": "r²SCAN+rVV10", "program": "dft", "energy_above_hull_meV_per_atom": 0, "band_gap_eV": 0.62, "band_gap_with_spin_orbit_eV": 0.6, "magnetic_order": "none"}, "run_times": {"this_property": ["HSE06 single point with band energies, 2 runs (38 atoms, 4 k-points): 31 s (bands at 2 k-points) and 66 s (bands at 4 k-points) on 32 vCPUs (AMD EPYC).", "HSE06 single point (38 atoms, 4 k-points): 3.1 min on 32 vCPUs (AMD EPYC).", "HSE06+SOC single point with band energies (38 atoms, 4 k-points, bands at 2 k-points): 20 min on 16 vCPUs (Intel Xeon).", "Together these used 7.8 vCPU-hours."]}}